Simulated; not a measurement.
{"formula": "IrSi2", "space_group": "Cmce", "property": "plasma frequency and Fermi velocity", "method": {"name": "r²SCAN", "program": "The DFT code and BoltzTraP2 26.3.1", "known_error": "In our tests on 28 metals, its plasma frequencies missed the measured ones by 13% in the median and were mostly too high, most of all in the magnets Fe and FeSn, at 1.7 and 2.6 times the measured."}, "caution": "Some of these results are doubtful; see the notes after them.", "values": {"plasma_frequency_eV": null, "rms_fermi_velocity_1e5_m_per_s": null, "resistivity_times_mean_free_path_1e-16_ohm_m2": null}, "structure": {"cell": {"a": 11.135, "b": 5.632, "c": 5.621}, "sites": [["Ir", "8d", 0.1216, 0, 0], ["Si", "8e", 0.25, 0.2488, 0.25], ["Si", "8f", 0, 0.1473, 0.3528]], "relaxed_in": "r²SCAN", "starting_structure": "a guess, made by putting other elements into a known structure and scaling its cell"}, "ground_state": {"method": "r²SCAN", "program": "dft", "energy_above_hull_meV_per_atom": 73, "magnetic_order": "none"}, "notes_on_the_results": {"notes": ["The sums over the Fermi surface are at 300 K, without spin–orbit coupling. The plasma frequency is Drude's, unscreened. All electrons are taken to have one mean free path λ, which isn't calculated. Correlations that make electrons heavier are left out. The figures below failed a check, so they are only a guide, and aren't given as values.", "The plasma frequency is 4.38 eV along c, 4.34 along b and 2.43 along a, with a root mean square of 3.83. The root-mean-square velocity is 6.83 × 10⁵ m/s. On their own k-mesh, these sums have 0.18 states per eV and atom at the Fermi level.", "The resistivity times λ is 19.2 × 10⁻¹⁶ Ω m² along c, 19.6 along b and 53.8 along a, with a harmonic mean of 24.7.", "These figures aren't quite converged: between the two densest k-meshes that were used, the lowest, the middle and the highest plasma frequency differ by 0.01, 0.16 and 0.21 eV, and their root mean square by 4%.", "These figures fail our check of the slopes at some points, where the interpolated ones are about 12% too shallow.", "The remaining notes are on the crystal's structure and ground state.", "Another structure of this formula, one from the Materials Project in space group Fm-3m, lies 16 meV per atom below the crystal."]}, "run_times": {"this_property": ["r²SCAN single point with band energies, 19 runs (12 atoms, 256 k-points): from 8 s (bands at 84 k-points) to 30 s (bands at 1,387 k-points) on 16 vCPUs (AMD EPYC), summing to 6.7 min.", "BoltzTraP2, band interpolation and Boltzmann transport, 4 runs (12 atoms, 6 bands): from 6 s (84 irreducible k-points) to 17 s (1,352 irreducible k-points) on 4 vCPUs, summing to 39 s.", "BoltzTraP2, band interpolation and Boltzmann transport, 2 runs (12 atoms, 6 bands): 67 s (3,540 irreducible k-points) and 4.9 min (9,708 irreducible k-points) on 32 vCPUs (AMD EPYC).", "Together these used 5.0 vCPU-hours."]}}